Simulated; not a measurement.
{"formula": "Zr9V4S", "space_group": "Cmcm", "property": "core-level shift in X-ray photoemission", "of": {"line": "S 2p", "reference": "2H-TaS₂, in space group 194"}, "method": {"name": "r²SCAN without spin–orbit coupling, with a core electron lifted to the Fermi level on one atom in a supercell of 112 atoms, and the valence electrons relaxed (ΔSCF). Our own script subtracts the reference crystal's result", "program": "VASP 6.6.1", "known_error": "Our only tests on magnets were ten lines of Fe, Co, Ni, NiO, Co₃Sn₂S₂, CuBi₂O₄ and VN (to which r²SCAN gives moments), of which divalent Cu's lay 1.5 eV below the measured one, and the others from 0.7 below to 0.4 above, while in ionic oxides without moments most lines were about 1 eV too high."}, "notes": ["The spins were started in the crystal's antiferromagnetic order. The reference, 2H-TaS₂, is calculated with no moments allowed, so any shift includes what the moments themselves do.", "A positive shift is a higher binding energy than the reference's. The initial-state part is from the level's depth in the ground state, and the screening part is positive where the hole is screened less well than in the reference. Satellites, vibrations and surfaces are left out.", "The level's depth is from the crystal's own cell, and the screening part from two runs of the supercell with the same settings, with the hole and without. There the hole's atom is a species of its own, and the others may have softer PAW files.", "The reference was calculated at its measured structure.", "The remaining notes are on the crystal's structure and ground state.", "r²SCAN can give a metal moments that are too large, or that the real one lacks, and can choose the wrong order."], "caution": "The crystal's structure or ground state is in some doubt; see the notes after the results.", "values": {"binding_energy_from_the_fermi_level_eV": 163.05, "binding_energy_shift_eV": 2.24, "initial_state_part_eV": 2.08, "screening_part_eV": 0.17, "counted_from": "the Fermi level", "reference_counted_from": "the Fermi level"}, "structure": {"cell": {"a": 8.376, "b": 15.443, "c": 8.609}, "sites": [["Zr", "4c", 0, 0.4458, 0.25], ["Zr", "8f", 0, 0.194, 0.5391], ["Zr", "8g", 0.1947, 0.2681, 0.25], ["Zr", "16h", 0.1984, 0.4045, 0.5568], ["V", "4a", 0, 0, 0], ["V", "4c", 0, 0.1008, 0.25], ["V", "8g", 0.1631, 0.9488, 0.25], ["S", "4c", 0, 0.6842, 0.25]], "relaxed_in": "r²SCAN", "starting_structure": "a calculated one from the Materials Project"}, "ground_state": {"method": "r²SCAN", "program": "our DFT code", "energy_above_hull_meV_per_atom": 44, "magnetic_order": "antiferromagnetic", "kind_of_order_is_decided_in_this_method": false}, "notes_on_the_results": {"notes": ["The remaining notes are on the crystal's structure and ground state.", "The crystal's relaxation began in space group P6_3/mmc with 28 atoms in the primitive cell, and didn't keep that symmetry.", "The magnetic order is undecided, since the lowest states are too close to rank with confidence."]}, "run_times": {"this_property": ["VASP, r²SCAN ground state with its core levels (56 atoms, 90 k-points, spin-polarised): 12 h on 32 vCPUs (AMD EPYC).", "VASP, r²SCAN ground state with its core levels (6 atoms, 900 k-points): 26 s on 16 vCPUs (Intel Xeon).", "VASP, r²SCAN ΔSCF core-level binding energy from a ground state and a core-hole run, 2 runs: 13 min (54 atoms, 48 k-points) and 4.7 h (112 atoms, 16 k-points, spin-polarised) on 16 vCPUs.", "Together these used 453 vCPU-hours.", "Its runs, timed or not, include those on its reference."]}}